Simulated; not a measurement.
{"formula": "MgNiIrAl", "space_group": "F-43m", "property": "plasma frequency and Fermi velocity", "method": {"name": "r²SCAN", "program": "The DFT code and BoltzTraP2 26.3.1", "known_error": "In our tests on 28 metals, its plasma frequencies missed the measured ones by 13% in the median and were mostly too high, most of all in the magnets Fe and FeSn, at 1.7 and 2.6 times the measured."}, "notes": ["BoltzTraP2 interpolated the bands from 1152 irreducible k-points. The sums over the Fermi surface are at 300 K, without spin–orbit coupling, averaged over magnetic domains. The plasma frequency is Drude's, unscreened. All electrons are taken to have one mean free path λ, which isn't calculated. Correlations that make electrons heavier are left out.", "These are the figures of the magnetic order that is given, and can change much with that order."], "caution": "The crystal's structure or ground state is in some doubt; see the notes after the results.", "values": {"plasma_frequency_eV": 4.66, "rms_fermi_velocity_1e5_m_per_s": 5.21, "resistivity_times_mean_free_path_1e-16_ohm_m2": 15.1}, "structure": {"cell": {"a": 5.975}, "sites": [["Mg", "4a", 0, 0, 0], ["Ni", "4c", 0.25, 0.25, 0.25], ["Ir", "4d", 0.75, 0.75, 0.75], ["Al", "4b", 0.5, 0.5, 0.5]], "relaxed_in": "r²SCAN", "starting_structure": "a calculated one from the Alexandria database"}, "ground_state": {"method": "r²SCAN", "program": "dft", "energy_above_hull_meV_per_atom": 21, "magnetic_order": "antiferromagnetic", "kind_of_order_is_decided_in_this_method": false}, "notes_on_the_results": {"notes": ["On their own k-mesh, these sums have 0.41 states per eV and atom at the Fermi level.", "The remaining notes are on the crystal's structure and ground state.", "The magnetic order is undecided, since the lowest states are too close to rank with confidence. Only some starts reach its moments, and DFT often gives such a metal moments that the real one lacks, so this one's may not be real.", "In its magnetic order, a distortion strains the crystal by up to 0.3%, which is averaged out in the structure that is given."]}, "run_times": {"this_property": ["r²SCAN single point with band energies, 8 runs (8 atoms, 2,048 k-points, spin-polarised): from 18 s (bands at 75 k-points) to 38 s (bands at 576 k-points) on 16 vCPUs (AMD EPYC), summing to 3.9 min.", "BoltzTraP2, band interpolation and Boltzmann transport, 4 runs (8 atoms, 14 bands): from 13 s (75 irreducible k-points) to 28 s (1,152 irreducible k-points) on 4 vCPUs, summing to 79 s.", "Together these used 67 vCPU-minutes."]}}